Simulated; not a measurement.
{"formula": "TiRuRh2", "space_group": "P4/mmm", "property": "band gap", "method": {"name": "HSE06, without phonons or spin–orbit coupling", "program": "dft", "known_error": "In our tests HSE06 closed several narrow gaps, of up to 0.3 eV, and an optical one of 0.75 eV. A zero can also be false where the real crystal has a lower symmetry."}, "structure": {"cell": {"a": 3.826, "c": 3.813}, "sites": [["Ti", "1a", 0, 0, 0], ["Ru", "1c", 0.5, 0.5, 0], ["Rh", "2e", 0, 0.5, 0.5]], "relaxed_in": "r²SCAN", "starting_structure": "a calculated one from the Alexandria database"}, "values": {"band_gap_eV": 0.0}, "ground_state": {"method": "r²SCAN", "program": "dft", "energy_above_hull_meV_per_atom": 80, "band_gap_eV": 0.0, "magnetic_order": "none"}, "run_times": {"this_property": ["HSE06 single point with band energies (4 atoms, 250 k-points, bands at 4 k-points): 12 s on 16 vCPUs (AMD EPYC)."]}}